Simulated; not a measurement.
{"formula": "AlSiSe3", "space_group": "P-31m", "property": "surface energy and band edges", "of": {"face": "(1 0 -1 3)", "termination": "Se, with Se at 0.73 Å, half a plane of Si at 1.21 Å, Se at 1.46 Å, Al at 1.55 Å, Se at 2.06 Å and Se at 2.79 Å beneath it as cut"}, "method": {"name": "r²SCAN+rVV10 on a slab, with HSE06 for the band edges that are marked so", "program": "dft", "known_error": "In our tests on ten faces, ionisation energies were on average 0.4 eV off in HSE06 and 0.8 in r²SCAN, and up to 1.1 and 1.7 too low (MgO), and seven faces' affinities 0.3 and 0.4 eV off on average, and up to 0.9 and 1.2; the surface energy is untested."}, "notes": ["The band edges are the crystal's own, and leave out the face's states in the gap.", "Layers, chains or molecules can stay where the learned potential left them, with forces under the limit, so the outer atoms' moves are unsure.", "The cut isn't flat, but goes round some atoms.", "The cut breaks 3.6 Al–Se (2.61 Å) bonds per nm², for the two new faces together.", "The slab is bare and stoichiometric. A learned potential (PET-OMat) chose its cut and starting positions, from which r²SCAN+rVV10 relaxed it, with its middle held. A reconstruction may have been missed.", "The remaining notes are on the crystal's structure and ground state.", "The gap in r²SCAN+rVV10 is typically 20 to 30% too narrow, by our tests."], "values": {"surface_energy_J_per_m2": 0.3, "ionisation_energy_eV": 6.09, "electron_affinity_eV": 3.98, "ionisation_energy_hse06_eV": 6.37, "electron_affinity_hse06_eV": 3.85, "gap_at_face_eV": 2.01, "filled_surface_states_above_valence_top_eV": 0.11, "tensile_surface_stress_averaged_over_directions_N_per_m": 0.2, "outer_atoms_move_out_from_slab_middle_A": {"Se": -0.08}}, "structure": {"cell": {"a": 6.278, "c": 6.681}, "sites": [["Al", "2c", "1/3", "2/3", 0], ["Si", "2e", 0, 0, 0.1672], ["Se", "6k", 0.3541, 0, 0.2447]], "relaxed_in": "r²SCAN+rVV10", "starting_structure": "a calculated one, made by putting other elements into a structure from the Materials Project or the Crystallography Open Database and relaxing it with the learned potential PET-OMat", "slab": {"atoms": 90, "thickness_A": 18.5, "surface_cell": {"a": 6.28, "b": 17.9, "gamma": 79.9}}}, "ground_state": {"method": "r²SCAN+rVV10", "program": "dft", "energy_above_hull_meV_per_atom": 1, "magnetic_order": "none"}, "run_times": {"this_property": ["The learned potential PET-OMat, first guess at the structure, which DFT may not use (10 atoms): 11 s on 4 vCPUs (AMD EPYC).", "The learned potential PET-OMat, screening and relaxations of candidate slabs, 3 runs (at most 128 atoms): from 79 s to 2.4 min (both of those: 1 face) on 16 vCPUs, summing to 5.7 min.", "r²SCAN+rVV10 relaxation in a fixed cell, 6 runs (cell with vacuum): from 7 s (20 atoms, 9 k-points, 2 steps) to 49 s (60 atoms, 6 k-points, 4 steps) on 16 vCPUs (AMD EPYC), summing to 3.2 min.", "r²SCAN+rVV10 single point, 6 runs: from 8 s (10 atoms, 4×4×4 k-mesh) to 19 s (30 atoms, 16 k-points, cell with vacuum) on 4 vCPUs (AMD EPYC), summing to 79 s.", "r²SCAN+rVV10 single point, 6 runs (cell with vacuum): from 11 s (40 atoms, 2 k-points) to 77 s (90 atoms, 8 k-points) on 16 vCPUs (AMD EPYC), summing to 4.0 min.", "r²SCAN+rVV10 single point with band energies, 3 runs (cell with vacuum): from 14 s (30 atoms, 16 k-points, bands at 7 k-points) to 3.5 min (90 atoms, 8 k-points, bands at 17 k-points) on 16 vCPUs (AMD EPYC), summing to 5.6 min.", "r²SCAN+rVV10 single point with band energies, 2 runs (10 atoms, bands at 1 k-point): 6 s (48 k-points) and 7 s (4×4×4 k-mesh) on 4 vCPUs (AMD EPYC).", "HSE06 single point with band energies (10 atoms, 4×4×4 k-mesh, bands at 3 k-points): 14 s on 16 vCPUs (AMD EPYC 9R45).", "HSE06 single point, 3 runs (cell with vacuum): from 13 s (20 atoms, 4 k-points) to 1.8 min (60 atoms, 2 k-points) on 16 vCPUs (AMD EPYC), summing to 2.7 min.", "Together these used 5.8 vCPU-hours.", "These runs were for 3 cuts of its faces together."]}}